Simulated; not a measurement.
{"formula": "Ac2CdMnO6", "space_group": "C2/m", "property": "orbital make-up of the electronic states", "method": {"name": "r²SCAN+U (U = 1.7 eV on Mn), with Löwdin's projections of the states", "program": "our DFT code", "known_error": "In our tests on eleven compounds of Cr to Ni, VASP's U, which acts on other orbitals than our DFT code's, gave the d states 1 to 9 points more of the valence edge, in one made the lowest empty state another band's, and moved the d states' centre up by up to 0.4 eV and the anion's p down by up to 0.6 in the five where those were compared, while another choice of orbitals often changes a share by 10 to 60% of itself."}, "notes": ["Our DFT code projects the states on free atoms' orbitals, made orthogonal by Löwdin's method, and our own script averages over energy, so counts and shares are approximate.", "A shell's centre is the mean energy of the middle 80% of its filled states, over all its element's atoms, and its marks are the means around their 10% and 90% points. Its count includes its share of the bonds, so a formally empty shell has one too.", "What a shell has below the lowest energy that is counted, as in the 2s bands of N, O and F, is left out, so its count can be short.", "In our tests against measurement (in arXiv:1505.05245 and arXiv:2007.11150), r²SCAN put the d states of Zn and Cd 1.6 to 3.2 eV too high.", "Energies are from the valence-band top, and states are counted down to −12 eV, or −17 for Cd 4d. A shell may have gaps between its marks, so its centre is a mean and needn't be a level. Weight in a distant band can pull a mark far out, and the centre too.", "The U lowers the filled states of the shell that it acts on and raises the empty ones, so these figures depend on its size.", "The shares of the highest filled and the lowest empty state are means over any states that are degenerate with them. Those within 0.3 eV can differ, since a flatter band nearby can outweigh that state.", "The rest of the states lies in shells that aren't named, such as most elements' outer s, or in no orbital, as between the atoms. Most metals' empty p shells aren't projected on, so their neighbours' counts and shares take in part of that weight.", "The d shell of Ac is wide enough to take in part of the neighbours' states, so its weight in the filled states can be too high.", "The f shell of Ac is empty in the free atom, so its count is mixed in from other states, and its weight in the filled states depends much on the projection.", "r²SCAN puts the empty f levels of Ac too low, so their share of the lowest empty states can be too high.", "The values leave out spin–orbit coupling.", "The remaining notes are on the crystal's structure and ground state.", "In our tests on oxides, the gap in r²SCAN with a U missed measured ones by 0.5 eV on average, and was about as often too wide as too narrow.", "r²SCAN+U can choose the wrong magnetic order, or give one to a crystal that really has none."], "values": {"filled_shells": {"Cd 4d": {"electrons_per_atom": 9.9, "centre_eV": -6.68, "lower_mark_eV": -6.9, "upper_mark_eV": -4.4}, "Mn 3d": {"electrons_per_atom": 4.8, "centre_eV": -3.47, "lower_mark_eV": -4.9, "upper_mark_eV": -0.8}, "Ac 6d": {"electrons_per_atom": 1.1, "centre_eV": -2.45, "lower_mark_eV": -4.8, "upper_mark_eV": -0.8}, "Ac 5f": {"electrons_per_atom": 0.4, "centre_eV": -2.14, "lower_mark_eV": -4.8, "upper_mark_eV": -0.6}, "O 2p": {"electrons_per_atom": 4.9, "centre_eV": -1.93, "lower_mark_eV": -4.4, "upper_mark_eV": -0.4}}, "shares_within_0.3_eV_of_the_valence_band_top_percent": {"O 2p": 87, "Cd 4d": 5, "Mn 3d": 2, "Ac 6d": 2, "Ac 5f": 1, "the rest": 3}, "shares_within_0.3_eV_of_the_conduction_band_bottom_percent": {"Mn 3d": 50, "O 2p": 29, "Ac 6d": 3, "Ac 5f": 2, "the rest": 16}, "shares_of_the_highest_filled_state_percent": {"O 2p": 89, "Cd 4d": 5, "Ac 6d": 2, "the rest": 3}, "shares_of_the_lowest_empty_state_percent": {"Mn 3d": 52, "O 2p": 22, "Ac 6d": 4, "Ac 5f": 3, "the rest": 19}}, "structure": {"cell": {"a": 9.891, "b": 5.69, "c": 5.835, "beta": 124.79}, "sites": [["Cd", "2a", 0, 0, 0], ["Mn", "2d", 0, 0.5, 0.5], ["Ac", "4i", 0.2475, 0, 0.7395], ["O", "4i", 0.2721, 0, 0.1909], ["O", "8j", 0.0469, 0.265, 0.3207]], "relaxed_in": "r²SCAN+U (U = 1.7 eV on Mn)", "starting_structure": "a calculated one from the Alexandria database"}, "ground_state": {"method": "r²SCAN+U", "program": "our DFT code", "energy_above_hull_meV_per_atom": 0, "magnetic_order": "antiferromagnetic"}, "run_times": {"this_property": ["Our DFT code, r²SCAN+U single point with density of states (20 atoms, 90 k-points, 792-point k-mesh for the density of states, spin-polarised): 6.2 min on 16 vCPUs (Intel Xeon)."]}}